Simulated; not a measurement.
{"material": "amorphous SiO₂/largely crystalline HfO₂ with an oxide layer of 75% Yb and 25% Be", "family": "dipole layers between amorphous silica and largely crystalline hafnia", "design": {"dopant": "Be", "codopant": "Yb", "share": 75}, "added_cations_1e14_per_cm2": {"Be": 1.81, "Yb": 5.44}, "method": "Learned potentials made this structure. NEP89 quenched the two films, and PET-MAD relaxed them, and then, with every mass set to 25 u, melted the middle of the stack at 5000 K, held it at 3200 K for 4.5 ps, cooled it to 1400 K in 9 ps and then to 100 K, and relaxed it. r²SCAN in VASP at 420 eV (PAW, Γ point, dipole correction) then relaxed it for up to 12 steps, towards 0.12 eV/Å. Atoms tagged 0 stayed where the potentials put them, and those tagged 2 moved as one body. A threshold shift is the vacuum step of a blank, which is the same stack with a layer of HfO₂, less this stack's. The learned potential is poor for open 4f shells, so it melted Lu in place of Yb, and only the DFT relaxation tells the two apart. There Yb is trivalent, with its 4f electrons held in the core, so their levels are left out of the gap. Our DFT code has no PAW file of Eu, Gd or Yb with 4f in the core, so VASP calculated these cells. The undoped ones are our DFT code's.", "check_against_measurements": "This method missed its check: for six elements, differences between mean shifts were 0.32 V off, where 0.25 was allowed and predicting no change gives 0.44. That supports a large change's direction, and not its size. The other quantities are unchecked. No measured shift was compared for Be. No measured shift was compared for Yb.", "limits": "There is no silicon channel, gate metal or fixed charge, and the layer was put at the interface by hand. The potentials have no explicit long-range electrostatics. PET-MAD's energies favour large dipoles more than r²SCAN's do, so it probably exaggerates differences between layers. The slab's free faces can set its gap. The melt's height is fixed by an assumed volume for each oxide, which the added thickness mostly repeats.", "note": "This is one small glass. Its step scatters from glass to glass by 0.6 to 1.2 V, depending on the layer, so only the mean of many is a prediction. A state's shares are of its weight inside VASP's PAW spheres, and another division would give other shares.", "zero_of_the_shifts": "The blank only adds HfO₂ to HfO₂, which should shift nothing, yet its vacuum step lies 0.26 ± 0.05 V from that of the stack with no layer, for an unknown cause. So the zero of these shifts is unsure by about that much, and those from the blank were mostly more negative than the measured ones.", "threshold_shift_of_all_cells_V": {"mean": -0.31, "standard_error": 0.082, "cells": 125, "mean_from_the_stack_with_no_layer": -0.051}, "r2SCAN": {"vacuum_step_hafnia_less_silica_eV": -1.415, "slab_gap_eV": 4.165, "highest_filled_state_shares": {"Si": 0.0, "O": 0.89, "Hf": 0.07, "Yb": 0.04, "Be": 0.0}, "lowest_empty_state_shares": {"Si": 0.0, "O": 0.14, "Hf": 0.85, "Yb": 0.01, "Be": 0.0}, "threshold_shift_V": -0.451, "largest_force_left_eV_per_angstrom": 0.13, "dopants": {"Be": {"effective_coordination_number": 3.46, "oxygen_bond_angstrom": 1.622, "share_of_its_oxygens_on_Si": 0.71, "share_of_its_oxygens_on_Hf": 0.14}, "Yb": {"effective_coordination_number": 5.72, "oxygen_bond_angstrom": 2.24, "share_of_its_oxygens_on_Si": 0.46, "share_of_its_oxygens_on_Hf": 0.54}}, "Si_O_Si_bridges": 40, "oxygens_on_one_Si": 16, "O_O_bonds": 0}, "structure_from_the_learned_potentials": {"cell_angstrom": [10.5, 10.5, 29.0], "elements": "Si O O O O Si O Si O O O O O O O O Si O O O O Si Si O Si Si Si Si O O O O O O O O O Si O O O Si Si O O O Si O Si Si Si Si O O Si O O O O O O O Si Si O O Si Si O Si O O O O O O O Hf O O O O O O Hf Hf Hf Hf Hf Hf Hf O O Hf Hf Hf Hf Hf Hf Hf Hf Hf Hf O O O O O Hf O O O Hf O O Hf O O O O O O O O O O O O O Hf O O Hf O O O O O Hf O O O O O Yb Yb Be O O O O O O O O O Be O O Yb Yb Yb Yb", "tags": "0000011001100101111111111000100010000001101111100111010010010100111111102211121211121211122221211111122122122111212211122212221222112222111221121111111111111111111", "positions_angstrom": [[9.438, 1.567, 7.574], [3.667, 6.087, 7.733], [10.252, 8.343, 5.954], [7.912, 2.169, 7.727], [0.241, 3.894, 8.855], [9.308, 9.366, 12.061], [7.144, 1.512, 14.642], [0.986, 3.529, 7.482], [6.335, 0.138, 7.488], [5.276, 8.504, 13.059], [4.565, 0.739, 14.625], [3.45, 8.221, 9.257], [4.907, 9.695, 5.597], [1.158, 2.091, 11.023], [9.073, 8.654, 8.453], [2.067, 4.323, 15.65], [8.415, 5.352, 12.126], [4.186, 6.867, 14.672], [0.989, 5.351, 10.848], [2.74, 7.516, 12.532], [1.088, 7.716, 15.128], [2.918, 0.749, 14.428], [5.697, 1.968, 14.048], [7.795, 4.6, 13.435], [10.215, 4.954, 9.939], [6.342, 1.71, 7.844], [2.511, 9.424, 8.667], [1.383, 8.343, 6.157], [9.967, 0.156, 11.312], [2.467, 2.821, 7.604], [5.47, 8.047, 7.537], [5.261, 2.635, 7.028], [0.437, 6.39, 17.79], [9.355, 0.16, 6.793], [1.267, 4.969, 6.808], [10.402, 2.577, 6.718], [9.43, 6.233, 9.194], [3.481, 10.419, 6.008], [10.253, 1.352, 8.968], [1.757, 10.337, 9.778], [5.336, 6.439, 9.672], [2.72, 5.62, 6.487], [4.226, 7.218, 13.053], [9.123, 4.359, 11.032], [5.924, 1.8, 9.487], [2.607, 1.043, 12.888], [2.489, 2.32, 11.889], [7.583, 8.795, 6.208], [6.082, 9.27, 6.673], [5.348, 2.492, 10.857], [0.913, 9.127, 14.423], [9.57, 7.786, 9.714], [2.229, 6.995, 5.723], [3.722, 2.41, 10.866], [9.071, 9.065, 6.864], [2.196, 9.582, 5.438], [2.456, 3.548, 12.959], [1.453, 8.596, 7.763], [3.56, 4.339, 5.82], [8.639, 8.425, 10.917], [3.37, 10.364, 7.649], [0.505, 7.906, 10.446], [4.518, 7.212, 8.546], [3.714, 2.834, 6.507], [0.83, 5.368, 13.811], [7.199, 6.13, 11.398], [1.428, 3.91, 14.165], [5.74, 5.623, 10.988], [5.773, 4.04, 10.739], [0.525, 0.802, 10.261], [5.752, 1.936, 12.378], [3.457, 1.497, 5.577], [0.356, 9.768, 21.535], [3.86, 1.994, 21.743], [9.905, 9.416, 17.638], [7.129, 0.541, 17.587], [2.526, 9.651, 14.551], [7.359, 0.521, 23.124], [5.177, 3.329, 14.719], [7.355, 9.767, 21.537], [5.693, 0.556, 19.727], [9.37, 6.519, 12.708], [2.088, 9.186, 19.682], [5.607, 6.928, 23.555], [7.388, 4.54, 19.496], [3.858, 0.52, 23.123], [9.346, 2.19, 18.252], [7.341, 9.888, 19.356], [0.315, 6.021, 15.834], [2.107, 8.359, 22.02], [9.108, 3.112, 22.039], [9.106, 4.486, 23.509], [2.109, 1.671, 23.559], [9.222, 7.548, 18.06], [5.608, 8.358, 22.019], [0.221, 10.022, 19.405], [0.915, 6.828, 12.133], [5.623, 1.994, 18.312], [5.532, 7.184, 18.077], [3.752, 4.836, 19.41], [3.971, 9.833, 19.295], [7.357, 5.778, 23.134], [3.857, 5.778, 23.134], [5.539, 8.514, 19.839], [9.107, 6.927, 23.555], [5.606, 9.732, 23.487], [8.931, 0.686, 19.598], [2.105, 4.486, 23.508], [5.608, 3.11, 22.04], [9.492, 1.674, 16.247], [8.881, 5.87, 19.227], [5.759, 5.78, 19.496], [0.357, 5.777, 23.133], [4.2, 3.514, 17.687], [3.855, 4.518, 21.554], [0.358, 0.521, 23.123], [2.13, 5.908, 19.812], [0.713, 1.193, 18.511], [0.001, 10.349, 14.949], [0.356, 4.519, 21.553], [5.607, 4.486, 23.508], [7.358, 4.52, 21.554], [2.208, 3.395, 19.726], [0.358, 1.996, 21.744], [9.11, 9.731, 23.488], [2.106, 6.927, 23.553], [9.17, 3.416, 19.944], [3.858, 7.242, 21.738], [0.356, 7.241, 21.736], [9.108, 8.357, 22.02], [7.328, 8.304, 17.949], [5.613, 3.257, 19.91], [2.109, 3.11, 22.04], [9.108, 1.67, 23.561], [7.357, 7.241, 21.737], [7.359, 1.996, 21.745], [0.195, 8.81, 12.942], [0.278, 3.66, 17.86], [0.46, 4.933, 19.418], [5.61, 1.67, 23.562], [2.108, 9.733, 23.488], [3.768, 0.979, 18.146], [9.142, 8.584, 19.91], [3.853, 9.766, 21.535], [2.201, 2.472, 17.652], [8.66, 3.108, 14.748], [0.352, 1.389, 15.309], [3.856, 6.09, 17.74], [7.416, 3.184, 17.973], [8.122, 9.592, 13.13], [0.242, 2.758, 14.275], [9.159, 7.424, 16.001], [6.755, 8.783, 15.083], [6.229, 6.068, 16.477], [2.038, 1.494, 15.563], [9.125, 4.921, 15.721], [6.735, 9.002, 13.511], [4.437, 8.847, 17.479], [4.775, 5.935, 12.246], [8.354, 10.158, 15.923], [4.313, 4.932, 15.919], [7.677, 6.372, 14.988], [4.63, 8.901, 15.352]]}, "structure_after_r2SCAN": {"cell_angstrom": [10.5, 10.5, 29.0], "elements": "Si O O O O Si O Si O O O O O O O O Si O O O O Si Si O Si Si Si Si O O O O O O O O O Si O O O Si Si O O O Si O Si Si Si Si O O Si O O O O O O O Si Si O O Si Si O Si O O O O O O O Hf O O O O O O Hf Hf Hf Hf Hf Hf Hf O O Hf Hf Hf Hf Hf Hf Hf Hf Hf Hf O O O O O Hf O O O Hf O O Hf O O O O O O O O O O O O O Hf O O Hf O O O O O Hf O O O O O Yb Yb Be O O O O O O O O O Be O O Yb Yb Yb Yb", "tags": "0000011001100101111111111000100010000001101111100111010010010100111111102211121211121211122221211111122122122111212211122212221222112222111221121111111111111111111", "positions_angstrom": [[9.438, 1.567, 7.574], [3.667, 6.087, 7.733], [10.252, 8.343, 5.954], [7.912, 2.169, 7.727], [0.241, 3.894, 8.855], [9.486, 9.426, 12.013], [7.373, 1.542, 14.45], [0.986, 3.529, 7.482], [6.335, 0.138, 7.488], [5.488, 8.521, 12.824], [4.784, 0.779, 14.42], [3.45, 8.221, 9.257], [4.907, 9.695, 5.597], [1.275, 2.192, 10.901], [9.073, 8.654, 8.453], [2.349, 4.386, 15.445], [8.534, 5.368, 12.064], [4.353, 6.962, 14.498], [1.079, 5.387, 10.757], [2.933, 7.541, 12.312], [1.392, 7.796, 14.934], [3.148, 0.82, 14.163], [5.919, 1.996, 13.892], [7.892, 4.642, 13.367], [10.267, 4.975, 9.912], [6.342, 1.71, 7.844], [2.511, 9.424, 8.667], [1.383, 8.343, 6.157], [10.096, 0.262, 11.339], [2.467, 2.821, 7.604], [5.47, 8.047, 7.537], [5.261, 2.635, 7.028], [0.749, 6.497, 17.527], [9.355, 0.16, 6.793], [1.267, 4.969, 6.808], [10.402, 2.577, 6.718], [9.43, 6.233, 9.194], [3.481, 10.419, 6.008], [10.253, 1.352, 8.968], [1.8, 10.368, 9.769], [5.398, 6.456, 9.633], [2.72, 5.62, 6.487], [4.41, 7.26, 12.874], [9.228, 4.338, 11.017], [6.008, 1.762, 9.459], [2.852, 1.083, 12.619], [2.648, 2.406, 11.693], [7.583, 8.795, 6.208], [6.082, 9.27, 6.673], [5.481, 2.554, 10.76], [1.162, 9.193, 14.227], [9.621, 7.792, 9.684], [2.229, 6.995, 5.723], [3.861, 2.581, 10.673], [9.071, 9.065, 6.864], [2.196, 9.582, 5.438], [2.665, 3.588, 12.801], [1.453, 8.596, 7.763], [3.56, 4.339, 5.82], [8.765, 8.489, 10.91], [3.37, 10.364, 7.649], [0.59, 7.917, 10.332], [4.518, 7.212, 8.546], [3.714, 2.834, 6.507], [1.102, 5.457, 13.625], [7.354, 6.182, 11.306], [1.648, 3.976, 13.994], [5.902, 5.634, 10.905], [6.013, 4.065, 10.62], [0.604, 0.876, 10.229], [5.876, 1.96, 12.242], [3.457, 1.497, 5.577], [0.705, 9.854, 21.167], [4.209, 2.08, 21.375], [10.272, 9.478, 17.32], [7.379, 0.574, 17.261], [2.762, 9.725, 14.304], [7.708, 0.608, 22.756], [5.413, 3.344, 14.587], [7.704, 9.854, 21.169], [6.018, 0.654, 19.401], [9.513, 6.523, 12.653], [2.435, 9.283, 19.348], [5.956, 7.015, 23.187], [7.723, 4.603, 19.13], [4.207, 0.606, 22.754], [9.729, 2.266, 17.972], [7.658, 9.981, 19.019], [0.598, 6.11, 15.6], [2.456, 8.445, 21.652], [9.457, 3.198, 21.671], [9.455, 4.572, 23.14], [2.458, 1.758, 23.191], [9.542, 7.641, 17.776], [5.957, 8.445, 21.651], [0.572, 10.097, 19.051], [1.092, 6.875, 12.006], [5.954, 2.058, 17.97], [5.874, 7.26, 17.787], [4.096, 4.918, 19.088], [4.31, 9.933, 18.964], [7.706, 5.864, 22.766], [4.206, 5.865, 22.765], [5.888, 8.612, 19.507], [9.456, 7.014, 23.186], [5.955, 9.819, 23.118], [9.267, 0.751, 19.239], [2.454, 4.572, 23.14], [5.957, 3.196, 21.672], [9.741, 1.693, 16.006], [9.193, 5.946, 18.902], [6.115, 5.854, 19.174], [0.706, 5.864, 22.764], [4.524, 3.611, 17.402], [4.204, 4.604, 21.186], [0.707, 0.608, 22.754], [2.468, 5.973, 19.47], [1.071, 1.278, 18.192], [0.254, 10.441, 14.676], [0.705, 4.606, 21.185], [5.956, 4.573, 23.14], [7.707, 4.606, 21.185], [2.548, 3.476, 19.399], [0.707, 2.083, 21.376], [9.459, 9.817, 23.119], [2.455, 7.014, 23.185], [9.49, 3.499, 19.602], [4.206, 7.328, 21.37], [0.705, 7.328, 21.368], [9.457, 8.443, 21.652], [7.659, 8.389, 17.634], [5.995, 3.329, 19.554], [2.458, 3.197, 21.671], [9.457, 1.757, 23.193], [7.706, 7.327, 21.368], [7.708, 2.082, 21.377], [0.386, 8.81, 12.795], [0.614, 3.748, 17.542], [0.795, 5.029, 19.088], [5.959, 1.757, 23.194], [2.457, 9.819, 23.12], [4.105, 1.058, 17.795], [9.488, 8.674, 19.572], [4.202, 9.853, 21.166], [2.544, 2.584, 17.339], [8.812, 3.224, 14.748], [0.564, 1.483, 15.046], [4.193, 6.197, 17.466], [7.78, 3.236, 17.588], [8.338, 9.632, 13.131], [0.407, 2.896, 14.113], [9.467, 7.571, 15.72], [6.91, 8.786, 14.905], [6.53, 6.11, 16.214], [2.267, 1.595, 15.271], [9.39, 5.079, 15.531], [6.904, 9.024, 13.352], [4.726, 8.897, 17.226], [4.949, 5.899, 12.182], [8.596, 10.173, 15.613], [4.604, 5.032, 15.675], [7.962, 6.524, 14.74], [4.8, 8.983, 15.141]]}, "run_times": ["melt and quench of 2 cells with the learned potential PET-MAD, 64 runs (163 atoms): 3,358 to 9,322 s each on 4 vCPUs (AMD EPYC).", "r²SCAN relaxation in VASP, 128 runs (163 atoms): 1,114 to 22,033 s each on 16 vCPUs (AMD EPYC, Intel Xeon).", "HSE06 single point in VASP, 4 runs (163 atoms): 1,211 to 2,397 s each on 16 vCPUs (AMD EPYC, Intel Xeon)."]}